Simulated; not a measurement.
{"formula": "V5S6", "space_group": "P-31c", "property": "lattice thermal conductivity", "of": {"temperature_K": 300}, "method": {"name": "the phonons' Boltzmann equation with three-phonon, four-phonon and isotope scattering but none by electrons or spins, and wave-like tunnelling between branches, on forces from r²SCAN", "program": "The DFT code, phono3py 4.13 and FourPhonon 1.3, with our own scripts for the force constants", "known_error": "In our test on six metals, against the lattice's part in published calculations that have the electrons' scattering, three came within 15% and three were about 2 to 4 times too high, and four carbides and nitrides that we checked for their high values were 4 to 9 times too high."}, "notes": ["The conductivity is a mean over directions, for the perfect lattice as it is at 0 K, whether or not that survives to this temperature.", "The force constants were fitted to the forces in 64 randomly displaced supercells, without the long-range forces of Born charges, which need a gap.", "In r²SCAN the crystal has no gap, or one of under 0.1 eV. Heat that electrons carry, which is most of a good metal's, is left out, and so is their scattering of phonons. In our test, InAs, InSb and black phosphorus, whose calculated gaps are under 0.1 eV, came within 13% of their measured conductivities. Cu, TiC and θ-TaN came within 15% of the lattice's part in published calculations that have that scattering, but W was 4 times as high. Al was about 2 to 3.5 times as high as published even without it. TiN, HfN, TaC and NbC, which were checked for their high values, were 4 to 9 times as high as published lattice parts.", "The strongest bonds set the cubic forces' share, which says little of a loosely held atom.", "The carriers' medians are weighted by the heat that each mode carries, and that of the free path needn't be the product of the other two. These medians follow whichever modes still carry the heat, so more scattering can raise them.", "Branches are counted from the lowest at each wavevector.", "The phonons' mesh has 245 wavevectors, and a listed mode's share of the heat is that of all its equivalent wavevectors together. The modes nearest Γ also stand for the longer waves that the mesh misses, so their shares, and those of the lowest frequencies, depend on the mesh.", "Tunnelling between branches is in the conductivity, and is left out of the shares of the heat and of the medians.", "The grains' walls are taken to scatter every phonon. The values by axis within one grain have the bulk crystal's tunnelling.", "This cell is nearly made up of copies of a smaller one, whose branches it folds together, so tunnelling's share isn't settled. In our test, on structures that a learned potential relaxed and with its forces, practically pure MgO, Si and AlN in cells of 16 to 64 atoms got 11 to 25% less conductivity than in their own cells, and up to 22% of it counted as tunnelling, against under 1%.", "An element's sites are numbered in the order in which the structure lists them.", "The heat capacity and the diffusivity too are the vibrations' alone.", "The supercells' electrons are smeared by 0.2 eV, which weakens any anomaly that comes from the Fermi surface.", "Wavevectors q are in the reciprocal axes of the conventional cell.", "The remaining notes are on the crystal's structure and ground state.", "A non-collinear magnetic order, of which none was calculated, may be lower.", "Without a U, r²SCAN can turn an insulating sulfide or selenide with moments into a metal, as r²SCAN did GaV₄S₈ in our tests, though most such metals had no gap in HSE06 either.", "r²SCAN can give a metal moments that are too large, or that the real one lacks, and can choose the wrong order.", "r²SCAN's large moments on V made several metals' volumes over 5% too large in our tests."], "caution": "Some of these results are doubtful; see the notes after them.", "values": {"conductivity_W_per_m_K": 9.9, "conductivity_by_axis_W_per_m_K": {"a": 8.8, "b": 8.8, "c": 12}, "isotopically_pure_conductivity_W_per_m_K": 9.9, "conductivity_in_100_nm_grains_W_per_m_K": 5.9, "conductivity_by_axis_within_one_100_nm_grain_W_per_m_K": {"a": 5.2, "b": 5.2, "c": 7.3}, "frequency_below_which_heat_is_carried_in_100_nm_grains_cm-1": {"50%": 95, "90%": 182}, "percent_of_heat_by_the_lowest_three_branches_in_100_nm_grains": 59, "lattice_thermal_diffusivity_mm2_per_s": 4.4, "isochoric_heat_capacity_MJ_per_m3_K": 2.24, "heat_carriers": {"median_free_path_nm": 54, "median_speed_km_per_s": 3.6, "median_lifetime_ps": 14, "percent_of_heat_capacity_that_carries_half_the_heat": 1.1}, "frequency_below_which_heat_is_carried_cm-1": {"50%": 75, "90%": 152}, "percent_of_heat_by_frequency_cm-1": {"0 to 40": 6, "40 to 60": 30, "60 to 80": 18, "80 to 100": 17, "100 to 120": 14, "120 to 140": 4, "140 to 160": 4, "160 to 180": 2, "180 to 200": 2, "over 200": 4}, "percent_of_heat_by_branch": {"1": 27, "2": 14, "3": 31, "4": 6, "5": 6, "6": 2, "7 to 66": 14}, "modes_that_carry_the_most_heat": [{"branch": 3, "at": "q = (1/7, 0, 0)", "equivalent_wavevectors": 6, "frequency_cm-1": 54, "speed_km_per_s": 5.7, "lifetime_ps": 42, "percent_of_heat": 8.3}, {"branch": 3, "at": "q = (0, 0, 1/5)", "equivalent_wavevectors": 2, "frequency_cm-1": 40, "speed_km_per_s": 6.9, "lifetime_ps": 120, "percent_of_heat": 6.6}, {"branch": 1, "at": "q = (1/7, 0, 1/5)", "equivalent_wavevectors": 12, "frequency_cm-1": 40, "speed_km_per_s": 3.7, "lifetime_ps": 38, "percent_of_heat": 5.1}, {"branch": 1, "at": "q = (1/7, 0, 0)", "equivalent_wavevectors": 6, "frequency_cm-1": 33, "speed_km_per_s": 3.5, "lifetime_ps": 58, "percent_of_heat": 4.5}, {"branch": 3, "at": "q = (1/7, 0, 1/5)", "equivalent_wavevectors": 12, "frequency_cm-1": 73, "speed_km_per_s": 6.5, "lifetime_ps": 11, "percent_of_heat": 4.5}, {"branch": 1, "at": "q = (1/7, 0, 2/5)", "equivalent_wavevectors": 12, "frequency_cm-1": 54, "speed_km_per_s": 3.6, "lifetime_ps": 31, "percent_of_heat": 3.0}, {"branch": 2, "at": "q = (1/7, 0, 1/5)", "equivalent_wavevectors": 12, "frequency_cm-1": 42, "speed_km_per_s": 4.0, "lifetime_ps": 19, "percent_of_heat": 2.9}, {"branch": 5, "at": "q = (1/7, 0, 2/5)", "equivalent_wavevectors": 12, "frequency_cm-1": 101, "speed_km_per_s": 6.0, "lifetime_ps": 8.7, "percent_of_heat": 2.3}], "heat_capacity_weighted_anharmonic_linewidth_percent_of_frequency": 0.81, "cubic_forces_at_classical_thermal_displacements_percent_of_harmonic": 17, "four_phonon_percent_of_heat_carrying_phonons_scattering": 3, "tunnelling_percent_of_conductivity": null}, "structure": {"cell": {"a": 5.998, "c": 11.537}, "sites": [["V", "2a", 0, 0, 0.25], ["V", "2b", 0, 0, 0], ["V", "2c", "1/3", "2/3", 0.25], ["V", "4f", "1/3", "2/3", 0.5058], ["S", "12i", 0.0041, 0.336, 0.124]], "relaxed_in": "r²SCAN", "starting_structure": "a guess, made by putting other elements into another crystal's structure, and relaxing or resizing it with learned potentials"}, "ground_state": {"method": "r²SCAN", "program": "dft", "energy_above_hull_meV_per_atom": 0, "magnetic_order": "ferrimagnetic", "kind_of_order_is_decided_in_this_method": false}, "notes_on_the_results": {"notes": ["The forces are those of the ferrimagnetic state that was calculated, at 0 K. Its spins then have less symmetry than the crystal, so the fit averages the force constants over their domains, and misses the harmonic forces by 4.5%. Heat that the spins carry is left out, and so is their scattering of phonons. That scattering would lower the lattice's part, above all where the spins are disordered.", "The conductivity would be 3% higher without four-phonon scattering, and unchanged in the relaxation-time approximation.", "Our own correction for the longest sound waves, which phono3py's mesh samples poorly, gives 14% of the conductivity.", "Tunnelling isn't calculated again for the mean values without four-phonon scattering, with one isotope of each element and in grains, but is held at 0.38 W/(m K).", "By the fitted force constants, the lowest optical mode at Γ is 105 cm⁻¹, moving the atoms mostly perpendicular to c, with 56% of its kinetic energy on V (28% on V2 and 25% on V4) and 44% on S; and the lowest mode of the waves that double the cell, at A, is 66 cm⁻¹, moving the atoms mostly perpendicular to c, with 57% of its kinetic energy on V (24% on V4 and 14% on V2) and 43% on S.", "A separate calculation of its harmonic spectrum, by frozen waves, found no imaginary mode at its own wavevectors.", "The remaining notes are on the crystal's structure and ground state.", "The magnetic order is undecided, since the lowest states are too close to rank with confidence.", "In its magnetic order, a distortion shifts atoms by up to 0.01 Å, which is averaged out in the structure that is given."]}, "run_times": {"this_property": ["Drawing of randomly displaced supercells: 2 s on 4 vCPUs (AMD EPYC).", "r²SCAN single point, 68 runs (spin-polarised): from 62 s (66 atoms, 16 k-points) to 6.8 min (110 atoms, 36 k-points) on 16 vCPUs (AMD EPYC), summing to 2.7 h.", "phono3py and FourPhonon, phonon Boltzmann transport with three-phonon scattering and randomly sampled four-phonon processes, after a fit of force constants to given forces (22 atoms, 245 three-phonon q-points): 3.0 min on 16 vCPUs (Intel Xeon).", "Together these used 44 vCPU-hours."]}}